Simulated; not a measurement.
{"formula": "La2NiPt", "space_group": "P2_1/m", "property": "electric field gradients and quadrupole couplings", "method": {"name": "r²SCAN", "program": "our DFT code", "known_error": "These runs use's own PAW data, which differ from the ground state's."}, "notes": ["The gradients are for atoms at rest. Vzz is the tensor's principal value of largest size. A coupling is the size of eQVzz/h, for the isotope's tabulated quadrupole moment Q (Stone, IAEA, INDC(NDS)-0833, 2021). A site's number counts its element's sites in the structure's order.", "Spin–orbit coupling is left out, which can move the gradients at and beside Pt. In our tests it moved some heavy elements' by next to nothing, and Bi's in Bi₂Se₃ by over half.", "We haven't compared a gradient at Pt with measurement, so the known error doesn't cover it."], "caution": "Some of these results are doubtful; see the notes after them.", "structure": {"cell": {"a": 5.867, "b": 4.429, "c": 7.9, "beta": 109.97}, "sites": [["La", "2e", 0.2277, 0.25, 0.4358], ["La", "2e", 0.23, 0.25, 0.929], ["Ni", "2e", 0.6626, 0.25, 0.2928], ["Pt", "2e", 0.6669, 0.25, 0.7909]], "relaxed_in": "r²SCAN", "starting_structure": "a calculated one from the Alexandria database"}, "values": {"sites": {"La1": {"Vzz_1e21_V_per_m2": 3.15, "asymmetry": 0.04, "isotope": "139La", "quadrupole_coupling_size_MHz": 15.7, "highest_NQR_line_MHz": 3.36}, "La2": {"Vzz_1e21_V_per_m2": 2.71, "asymmetry": 0.3, "isotope": "139La", "quadrupole_coupling_size_MHz": 13.5, "highest_NQR_line_MHz": 2.87}, "Ni": {"Vzz_1e21_V_per_m2": 2.89, "asymmetry": 0.13, "isotope": "61Ni", "quadrupole_coupling_size_MHz": 11.3, "highest_NQR_line_MHz": 5.68}, "Pt": {"Vzz_1e21_V_per_m2": 16.9, "asymmetry": 0.58, "Vzz_axis": "along c"}}}, "ground_state": {"method": "r²SCAN", "program": "our DFT code", "energy_above_hull_meV_per_atom": 6, "magnetic_order": "none"}, "notes_on_the_results": {"notes": ["By Löwdin's projections in our DFT code, Pt's d orbitals hold 8.99 electrons, and dxy + dx²−y² − (dxz + dyz)/2 − dz² is −0.01, with z along the axis of Vzz. These counts move charge from anions to cations, so they compare only between sites with like neighbours, and to about 0.03 electron. A positive imbalance makes Vzz more positive, but uneven p orbitals, which aren't counted, often outweigh it.", "The gradient at Pt is what is left of large parts that cancel.", "The gradient at Ni is less sure than the known error says. In our repeats of gradients over 0.3 × 10²¹ V/m² that passed our other checks, our DFT code's and VASP's sizes differed by over a quarter at 17 of 48 sites of Ni, against 4% of the sites of most other elements.", "At La1, La2 and Ni, a coarser mesh of k-points may change the gradient by up to a quarter, or by 0.04 × 10²¹ V/m² where it is small."]}, "run_times": {"this_property": ["Our DFT code, r²SCAN single point with electric field gradients (8 atoms, 2,100 k-points): 57 s on 16 vCPUs (Intel Xeon).", "Our DFT code, r²SCAN single point with electric field gradients on a coarser k-mesh as a check (8 atoms, 972 k-points): 3.6 min on 4 vCPUs (Intel Xeon).", "Our DFT code, r²SCAN single point (8 atoms, 490 k-points): 20 s on 16 vCPUs (AMD EPYC).", "Together these used 35 vCPU-minutes."]}}